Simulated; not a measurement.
{"formula": "ZrAu6Zn5", "space_group": "Cmmm", "property": "Bader charges", "method": {"name": "r²SCAN, with Bader's analysis of the density", "program": "our DFT code", "known_error": "In our tests on over 100 crystals, our DFT code's and VASP's mean charges of an element differed by 0.01 e in the median, and by about 0.3 e at most, in perchlorates, where our DFT code's match a calculation with all the electrons."}, "notes": ["Sites are numbered by element in the order of the structure's list, and are given only where an element's atoms differ by 0.05 e or more.", "A Bader charge is not an oxidation state: in a salt it's usually smaller, and in an alloy it also counts how the atoms share the space.", "Our own script averages the atoms' charges, and gives any maximum of the density on a bond between two like atoms of a non-metal or metalloid to those atoms.", "Electrons between the atoms, as in an electride, count as an atom's unless the density has a maximum there.", "The values leave out spin–orbit coupling."], "structure": {"cell": {"a": 4.535, "b": 13.521, "c": 6.449}, "sites": [["Zr", "2a", 0, 0, 0], ["Au", "4l", 0, 0.5, 0.2663], ["Au", "8n", 0, 0.1738, 0.2538], ["Zn", "2d", 0, 0, 0.5], ["Zn", "4i", 0, 0.3385, 0], ["Zn", "4j", 0, 0.3365, 0.5]], "relaxed_in": "r²SCAN", "starting_structure": "a calculated one from the Alexandria database"}, "values": {"mean_charges_e": {"Zr": 1.78, "Au": -0.77, "Zn": 0.57}, "charges_of_unlike_sites_e": {"Au1": -0.89, "Au2": -0.71, "Zn1": 0.49, "Zn2": 0.55, "Zn3": 0.62}, "mean_basin_volumes_Å3": {"Zr": 13.0, "Au": 20.9, "Zn": 11.9}}, "ground_state": {"method": "r²SCAN", "program": "our DFT code", "energy_above_hull_meV_per_atom": 44, "magnetic_order": "none"}, "notes_on_the_results": {"notes": ["The remaining notes are on the crystal's structure and ground state.", "The crystal's relaxation began in space group P2/m with 12 atoms in the primitive cell, and ended within 0.03 Å of the higher symmetry of space group Cmmm."]}, "run_times": {"this_property": ["Our DFT code, r²SCAN single point with Bader charges (12 atoms, 432 k-points): 65 s on 4 vCPUs (AMD EPYC)."]}}